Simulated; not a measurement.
{"formula": "MgPd3O6", "space_group": "Cmmm", "property": "band gap", "method": {"name": "HSE06, without phonons or spin–orbit coupling, but for the values that name the coupling", "program": "our DFT code", "known_error": "We have no test on such crystals, and in our tests on nine compounds of Pd, Pt or Ir without moments, none an oxide, fluoride or chloride, HSE06 missed the measured gap by 0.3 eV on average, either way."}, "notes": ["Coordinates of k are in the reciprocal axes of the conventional cell."], "structure": {"cell": {"a": 7.088, "b": 9.879, "c": 3.13}, "sites": [["Mg", "2a", 0, 0, 0], ["Pd", "2b", 0.5, 0, 0], ["Pd", "4f", 0.25, 0.25, 0.5], ["O", "4j", 0, 0.1496, 0.5], ["O", "8p", 0.2104, 0.3734, 0]], "relaxed_in": "r²SCAN", "starting_structure": "a calculated one from the Open Quantum Materials Database"}, "values": {"band_gap_eV": 1.34, "gap_type": "direct", "valence_top_at": "zone-boundary point k = (0, 0, 0.5)", "conduction_bottom_at": "zone-boundary point k = (0, 0, 0.5)", "least_direct_gap_eV": 1.34, "band_gap_with_spin_orbit_eV": 1.33}, "ground_state": {"method": "r²SCAN", "program": "our DFT code", "energy_above_hull_meV_per_atom": 0, "band_gap_eV": 0.5, "magnetic_order": "none"}, "repeats": [{"of": "relaxation and ground state", "report": ["VASP relaxed MgPd₃O₆ again in r²SCAN, from our DFT code's structure but with its own starting spins, with VASP's own PAW files and energies of the elements. Our DFT code's values are in brackets.", "It has space group Cmmm, with a = 7.088 Å (7.088 Å), b = 9.874 Å (9.879 Å), c = 3.130 Å (3.130 Å), and no atom shifted by more than 0.003 Å within the cell.", "Formation energy: −1.065 eV per atom (−1.053).", "Volume: 10.95 Å³ per atom (10.96).", "Gap in HSE06: 1.33 eV (1.34).", "Gap in r²SCAN: 0.50 eV (0.50).", "For the gap, VASP ran HSE06 on a coarse k-mesh. Its gap is corrected by the change in our DFT code's from that mesh to the ground state's, which is under 0.01 eV."], "run_times": {"this_calculation": ["The learned potential PET-OMat, finite-difference Hessian to precondition DFT's relaxation (10 atoms): 8 s on 4 vCPUs (Intel Xeon).", "Our DFT code, HSE06 single point with band energies (10 atoms, 45 k-points, bands at 1 k-point): 11 s on 16 vCPUs (AMD EPYC)."]}}, {"of": "a study of the band edges with spin–orbit coupling", "report": ["VASP calculated the crystal again in r²SCAN with spin–orbit coupling, self-consistently and with no atom moved. VASP's levels were taken at the k-points of our DFT code's edges. The bands without the coupling are our DFT code's.", "Band gap with the coupling: 0.49 eV, indirect, from the zone-boundary point k = (0, 1, 0.5) to a point near k = (0, 0.5, 0.5). At the conduction edge's k-point the direct gap is only 12 meV wider. Here k is in the reciprocal axes of the conventional cell.", "Without the coupling, neither edge is a threefold level that lies clear of the other bands, so no split-off energy is given.", "The crystal has an inversion, which with time reversal keeps every level twofold, so no band's spins are split."]}], "notes_on_the_results": {"notes": ["The gap with spin–orbit coupling is HSE06's, less the 0.01 eV that the coupling takes from the gap in r²SCAN on this structure."]}, "run_times": {"this_property": ["Our DFT code, HSE06 single point with band energies (10 atoms, 150 k-points, bands at 4 k-points): 18 s on 16 vCPUs (AMD EPYC).", "Our DFT code, r²SCAN+SOC single point with band energies (10 atoms, 144 k-points, with a search for the band edges over many further k-points): 13 s on 16 vCPUs (AMD EPYC).", "Together these used 8.3 vCPU-minutes.", "Of these, the runs added for a study of the band edges with spin–orbit coupling (methods run: r²SCAN+SOC) used 3.5 vCPU-minutes.", "A calculation may also rest on runs that weren't added for it."]}}